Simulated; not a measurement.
{"formula": "Si", "space_group": "Imma", "property": "relaxed structure and formation energy", "method": {"name": "r²SCAN", "program": "dft", "known_error": "On elements in our tests, it missed measured volumes by 1.5% on average. Its competing phases and elements may have used any of our builds. Put on one zero, their energies agreed within 0.13 meV per atom in nine of ten, but about one magnetic run in fifty ended in another state."}, "notes": ["A learned potential took the relaxation's first steps, and DFT finished it. No distortion of lower symmetry was looked for, except any that an order of spins or orbitals brings, so the crystal may be unstable against one.", "The hull is built from a list of measured and predicted phases of these elements, in the same method. Most of those were relaxed by a learned potential and then loosely by DFT, which in a few left the potential's cell as it was.", "A label such as Si1 counts that element's sites, in the structure's order.", "The formation energy is relative to diamond Si."], "values": {"formation_energy_eV_per_atom": 0.078, "energy_above_hull_meV_per_atom": 78, "cohesive_energy_eV_per_atom": 4.59, "band_gap_eV": 1.06, "gap_is_direct": false, "least_direct_gap_eV": 1.16, "density_g_per_cm3": 2.25, "volume_Å3_per_atom": 20.76, "magnetic_order": "none", "dimensions_of_bonding": 3, "is_polar": false, "nearest_neighbours_Å": {"Si–Si": 2.3}, "neighbours": {"Si1": "4 Si (2 at 2.36 and 2 at 2.40 Å) [tetrahedron]", "Si2": "4 Si (2 at 2.30 and 2 at 2.31 Å) [tetrahedron, angles 101 to 113°]", "Si3": "4 Si (1 at 2.30, 1 at 2.36 and 2 at 2.37 Å)", "Si4": "4 Si (1 at 2.36, 2 at 2.37 and 1 at 2.50 Å) [tetrahedron, angles 103 to 120°]"}}, "measured": ["Measured on Si (diamond structure, Fd-3m): band gap 1.1 eV (0 K).", "Measured on Si (diamond structure, Fd-3m): band gap 1.12 eV.", "Measured on Si (Fd-3m): cohesive energy 446 kJ/mol (enthalpy of atomisation at 298 K).", "Measured on Si (Fd-3m): cohesive energy 4.64 eV per atom (at 0 K).", "Measured on Si (diamond, Fd-3m): cohesive energy 456 kJ/mol.", "Measured on Si (cubic, Fd-3m): density 2.33 g/cm³ (298 K).", "Measured on Si (phase not stated): density 2.33 g/cm³ (77 K).", "Measured on Si (phase not stated): smallest direct gap 3.4 eV (4 K).", "Measured on Si (Fd-3m): smallest direct gap 3.4 eV (300 K).", "Measured on Si (Fd-3m): volume 20.02 Å³/atom (298 K, diffraction).", "Measured on Si (Fd-3m): volume 20.02 Å³/atom (diffraction)."], "structure": {"cell": {"a": 3.851, "b": 7.359, "c": 17.584}, "sites": [["Si", "4e", 0, 0.25, 0.2093], ["Si", "4e", 0, 0.25, 0.7861], ["Si", "8h", 0, 0.0094, 0.8695], ["Si", "8h", 0, 0.0802, 0.5583]], "relaxed_in": "r²SCAN", "before_relaxation": {"source": "a calculated one from the Open Quantum Materials Database", "space_group": "Imma", "cell": {"a": 3.87, "b": 7.378, "c": 17.637}, "sites": [["Si", "4e", 0, 0.25, 0.2095], ["Si", "4e", 0, 0.25, 0.7863], ["Si", "8h", 0, 0.009, 0.8697], ["Si", "8h", 0, 0.0803, 0.5583]]}}, "notes_on_the_results": {"notes": ["Another structure of this formula, a measured one (COD 4104917) in space group Fd-3m, lies 78 meV per atom below the crystal. That structure has a formation energy of 0.000 eV per atom and 20.2 Å³ per atom, and is listed with 2 atoms in its primitive cell. On its own mesh of k-points, that structure's gap is 0.8 eV in r²SCAN (a full calculation, which looks between those k-points, may find it up to 1 eV narrower, or closed).", "No moments survive from a start with parallel spins.", "The band gap is indirect, from Γ to a point near k = (0.5, 0.2, 0.5). The least direct gap lies at a point near k = (0, 0.4, 1). Here k is in the reciprocal axes of the conventional cell.", "At its size, the gap in r²SCAN is typically 20 to 40% too narrow, by our tests, and can be under half the real one."]}, "run_times": {"relaxation_and_ground_state": ["The learned potential PET-MAD, first guess at the structure, which DFT may not use (12 atoms): 21 s on 4 vCPUs (AMD EPYC).", "r²SCAN single point, 2 runs (12 atoms): 6 s (40 k-points, spin-polarised) and 16 s (200 k-points) on 4 vCPUs (Intel Xeon).", "r²SCAN relaxation (12 atoms, 40 k-points, 5 steps): 13 s on 4 vCPUs (Intel Xeon).", "r²SCAN single point with band energies, 3 runs (12 atoms, 40 k-points): from 7 s (bands at 61 k-points) to 7 s (bands at 20 k-points) on 4 vCPUs, summing to 21 s.", "Together these used 5.1 vCPU-minutes."]}}